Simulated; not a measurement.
{"formula": "Y2TiAu3Al4", "space_group": "P-4m2", "property": "Bader charges", "method": {"name": "r²SCAN, with Bader's analysis of the density", "program": "our DFT code", "known_error": "In our tests on over 100 crystals, our DFT code's and VASP's mean charges of an element differed by 0.01 e in the median, and by about 0.3 e at most, in perchlorates, where our DFT code's match a calculation with all the electrons."}, "notes": ["Sites are numbered by element in the order of the structure's list, and are given only where an element's atoms differ by 0.05 e or more.", "A Bader charge is not an oxidation state: in a salt it's usually smaller, and in an alloy it also counts how the atoms share the space.", "Our own script averages the atoms' charges, and gives any maximum of the density on a bond between two like atoms of a non-metal or metalloid to those atoms.", "Electrons between the atoms, as in an electride, count as an atom's unless the density has a maximum there.", "The values leave out spin–orbit coupling."], "caution": "The crystal's structure or ground state is in some doubt; see the notes after the results.", "values": {"mean_charges_e": {"Y": 1.73, "Ti": 0.95, "Au": -2.98, "Al": 1.13}, "charges_of_unlike_sites_e": {"Au1": -2.55, "Au2": -3.19, "Al1": 1.73, "Al2": 1.71, "Al3": 0.54}, "mean_basin_volumes_Å3": {"Y": 16.6, "Ti": 13.7, "Au": 34.4, "Al": 11.5}}, "structure": {"cell": {"a": 4.183, "c": 11.212}, "sites": [["Y", "2g", 0, 0.5, 0.2496], ["Ti", "1a", 0, 0, 0], ["Au", "1b", 0.5, 0.5, 0], ["Au", "2g", 0, 0.5, 0.6339], ["Al", "1c", 0.5, 0.5, 0.5], ["Al", "1d", 0, 0, 0.5], ["Al", "2g", 0, 0.5, 0.8557]], "relaxed_in": "r²SCAN", "starting_structure": "a calculated one from the Alexandria database"}, "ground_state": {"method": "r²SCAN", "program": "our DFT code", "energy_above_hull_meV_per_atom": 77, "magnetic_order": "antiferromagnetic"}, "notes_on_the_results": {"notes": ["The remaining notes are on the crystal's structure and ground state.", "DFT often gives a metal weak moments that the real one lacks, so this one's may not be real."]}, "run_times": {"this_property": ["Our DFT code, r²SCAN single point with Bader charges, 2 runs (20 atoms, 288 k-points, spin-polarised): 2.0 to 3.1 min each on 16 vCPUs."]}}